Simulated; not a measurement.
{"step": "Ni(dmap)2* → Ni(CH3N(CH3)CHCH(CH3)O)(dmap)* + H*", "covered_by": "Cl*, 8 in the cell, or 5.2 a nm²", "abbreviations": {"dmap": "1-dimethylamino-2-propoxide, C5H12NO"}, "face": "NiSi(111)", "about": "Part of a network of reactions for the thermal atomic layer deposition of NiSi on itself. The slab was cut from the crystal at rev-vdW-DF2's lattice (a = 5.156, b = 3.364, c = 5.600 Å), and is 8.2 Å thick, with its lowest 57% of atoms held and Ni and Si outermost. In rev-vdW-DF2 it had the lowest surface energy, by only 1 to 3%, of 39 endings of 9 low-index faces that aren't polar, each in its smallest cell, at chemical potentials midway between those of the film's equilibria with its two neighbouring solids. In rev-vdW-DF2's tests of this slab with Cl, CO and an adatom, a finer k-mesh than the energies' moved an energy of adsorption by up to 0.01 eV (0.8%), a wider cell (where the site was the same) by 0.009 eV (0.7%), and more held layers by 0.03 eV (2.3%), where the percentages are of those energies' mean size.", "method": "Plane-wave PAW DFT in our DFT code. rev-vdW-DF2 made the structures and vibrations, from starts that learned potentials proposed, and r²SCAN+rVV10, optB88-vdW and RPBE are single points on those structures. optB88-vdW is close kin to rev-vdW-DF2, so their agreement shows little. RPBE has no dispersion, so it binds large fragments too weakly, to the slab and to each other. A star marks what is adsorbed. Energies are electronic, with no zero-point energy unless they say so. PET-MAD ran with D3 dispersion. The slab is Ni56Si64, with its lowest 68 atoms held, in a cell of 1.54 nm² by 27.5 Å, with a dipole correction. Its k-mesh is 2×2 shifted for structures and 3×3 shifted for energies, which are extrapolated from a Gaussian smearing of 0.2 eV. Each energy had a search for lower electronic states. rev-vdW-DF2's also tested for a magnet, and the other methods have spin only where it found one. In a bond or a structure the slab's atoms are marked (s) and the layer's (l), and z is from the slab's highest atom under the layer alone. Atoms count as bonded within 1.22 times the sum of their covalent radii plus 0.1 Å, and hollows of different stacking aren't told apart. Wavenumbers are with the slab held still, so by the reduced mass the stretch of a bond to one of its atoms is too low, by up to about half where that atom is much the lighter. The layer is held still too, so the stretch of a heavy atom's bond to one of its light atoms can be several times too low. The layer's copies are spectators, and whatever the equation names is added to them. Every structure has that same count, which stay whole on the slab but are arranged anew, and its energy is taken against the layer alone, as its own search arranged it, which needn't be the lowest way. What is added can squeeze the spectators into the rest of a small cell, which can cost more than on a wide face at this coverage. Only a metal atom that is added, bare or in a complex, may bond to spectators, and not if one of its ligands is their like. Any other bond to one counts as another species, and so as another step. Whether such a layer would form, or last at a process's temperature, isn't tested here. Each reactant and product is at its lowest found, in a cell of its own with the whole layer. But Ni(dmap)2* was sought by landing the free molecule, so a lower form may lie behind a barrier. A path may pass through such a form, and the values still count from the given one.", "the_layer_alone_in_rev-vdW-DF2": {"copies_by_their_bonds": {"Cl to 1 Si": 8}}, "search": "The learned potential PET-MAD began 18 scans and 40 guesses with the bonds half made, tried tops in 64 further arrangements of the spectators, and refined the lowest. A further search put DFT's top on the clean face among the spectators. DFT tried only the lowest few paths, and a lower one may exist. Moves between sites, of the spectators too, are taken to be faster than the step.", "known_errors": ["Against 15 barriers of small molecules on Ru, Rh, Ir and NiAl, derived from measurements (three are those of functionals that match molecular beams, one of them RPBE), the mean absolute error was 0.41 eV (46% of the mean size) in rev-vdW-DF2, 0.50 (55%) in r²SCAN+rVV10, 0.35 (39%) in optB88-vdW and 0.16 (18%) in RPBE. On average rev-vdW-DF2 put the 7 from the gas 0.56 eV (77%) too low, the 5 splittings on the surface 0.29 eV (31%) too low and the 3 recombinations 0.28 eV (22%) too high. In rev-vdW-DF2, 29 differences between them of over 0.2 eV (0.87 on average) were 58% off, and 86% had the right sign. So rev-vdW-DF2 missed our pass mark (0.2 eV and 25%, with differences under 50% off and 85% right in sign). RPBE met it. Trends between faces are barely tested. No measured case had a halogen, a precursor or a large ligand, or was on Mo or a silicide.", "In all 26 whole reactions that were checked against tabulated enthalpies (of metal halides, carbonyls and RuO₄), all four methods put the way from the gaseous precursor to the film too far uphill, by a mean 1.6 to 1.9 eV a molecule (47% to 57% of the mean size). Their spread doesn't show this error, and how it's shared among the steps is unknown.", "That check is of clean faces. Among spectators only two values were checked, water's binding among O on Ru and CO's barrier to burning among O on Rh (with 0.44 of a layer, against the measured 0.5), and the mean absolute error was 0.18 eV (20% of the mean size) in rev-vdW-DF2, 0.33 (37%) in r²SCAN+rVV10, 0.18 (21%) in optB88-vdW and 0.27 (30%) in RPBE. These are too few for a pass.", "A lower arrangement may exist. A fragment that is no step's reactant has seldom had such a start.", "Of 161 random states and tops on covered faces, a search twice as long from another seed found one lower by over 0.1 eV for 29 (18%), by 1.12 eV at most, and only a higher one for 25. It found one for 1 of the 2 that had none.", "In 14 random cases with no spin in the narrower cells, VASP's r²SCAN+rVV10 gave the saddles' heights over their two ends within 0.008 eV of this program's on average (1.0% of their mean size), and 0.04 eV at worst."], "outcome": "The top is a saddle that was converged on DFT's forces, with a negative curvature along its mode. DFT relaxations from its two sides gave the structures before and after it. Those could stop at 0.05 eV/Å, so either may be a shelf and no true minimum.", "top_above_the_reactants_eV": {"covered": {"rev-vdW-DF2": 1.16, "r²SCAN+rVV10": 1.26, "optB88-vdW": 1.19, "RPBE": 1.37, "range": "0.21 eV, 17% of their mean size (0.10 eV without RPBE)"}, "clean": {"rev-vdW-DF2": 2.13, "r²SCAN+rVV10": 2.24, "optB88-vdW": 2.23, "RPBE": 2.57}}, "top_above_the_free_molecule_eV": {"covered": {"rev-vdW-DF2": -1.55, "r²SCAN+rVV10": -1.66, "optB88-vdW": -1.77, "RPBE": 1.74, "range": "3.51 eV, 209% of their mean size (0.22 eV without RPBE)", "signs": "differ, but only by RPBE's"}, "clean": {"rev-vdW-DF2": -2.58, "r²SCAN+rVV10": -2.83, "optB88-vdW": -2.64, "RPBE": -0.16}}, "rise_of_the_top_from_the_clean_face_eV": {"rev-vdW-DF2": 1.03, "r²SCAN+rVV10": 1.17, "optB88-vdW": 0.87, "RPBE": 1.9, "range": "1.03 eV, 83% of their mean size (0.30 eV without RPBE)", "signs": "agree"}, "entrance": "PET-MAD pressed the molecule through the layer onto the slab and lifted it off in several ways, and DFT relaxed only the highest point of the lowest one or two, with the height of its centre held and springs that keep its bonds from stretching far, which can raise it. A point whose layer then moved by over 0.8 Å is passed over, so the easiest way in may be lower. It lay 1.8 Å from the slab, and at -0.35 eV against the free molecule in rev-vdW-DF2. So no clear barrier over the gas was seen, but the potential may hide one further in. In rev-vdW-DF2 it takes 0.7 eV/Å to hold it there, so it's on a steep slope, and the top lies elsewhere. The layer moved by up to 0.7 Å in that relaxation, so a point further in may lie higher.", "rates": {"about": "By transition-state theory, at kT/h over the highest in free energy of the top and the two sides, with no tunnelling, diffusion or count of equivalent paths. Where two fragments meet, a constant is per site, and is to be multiplied by both coverages. The adsorbate's atoms vibrate harmonically on a rigid slab, with imaginary modes and those under 50 cm⁻¹ raised to that, which understates the entropy of what is loosely bound. They leave out the layer's own vibrations and the entropy of its arrangements. The products apart have no energy here, so no rise to them is counted.", "°C": [200, 300, 400], "forward": {"rev-vdW-DF2_zero_point_change_to_the_top_eV": -0.15, "rev-vdW-DF2_prefactor_over_the_top_at_300_°C_per_s": "5.2e+12", "log10_rate_constant_per_s": {"rev-vdW-DF2": [1.9, 3.8, 5.2], "r²SCAN+rVV10": [0.8, 3.0, 4.5], "optB88-vdW": [1.6, 3.6, 5.0], "RPBE": [-0.3, 2.0, 3.7], "range": [2.2, 1.8, 1.5], "range_without_RPBE": [1.1, 0.8, 0.7]}}, "from_the_gas": {"about": "Of an ideal gas that is trapped at every collision, and then either leaves or takes this step, on 15 sites a nm². It assumes a free way to where the path begins, which may be a ready hole in the layer, so the real chance may be orders of magnitude lower.", "collisions_per_site_and_s_at_10_Pa": [5000.0, 4500.0, 4200.0], "log10_chance_per_collision_if_the_way_in_is_free": {"rev-vdW-DF2": [0.0, 0.0, 0.0], "r²SCAN+rVV10": [0.0, 0.0, 0.0], "optB88-vdW": [0.0, 0.0, 0.0], "RPBE": [-23.9, -20.7, -18.3], "range": [23.9, 20.7, 18.3], "range_without_RPBE": [0.0, 0.0, 0.0]}}}, "in_rev-vdW-DF2": {"apart": {"Ni(dmap)2*": "Ni to 2 Ni and 3 Si; O to 1 Si (×2)"}, "along_the_path": {"before": {"eV_against_the_top_on_the_structures_mesh": -1.14, "parting_C28–H30_Å": 1.11, "bonded": "Ni to 2 Ni and 3 Si; O to 1 Si (×2)"}, "top": {"eV_against_the_top_on_the_structures_mesh": 0.0, "parting_C28–H30_Å": 1.87, "bonded": "Ni to 2 Ni and 3 Si; O to 1 Si (×2); H to 1 Si"}, "after": {"eV_against_the_top_on_the_structures_mesh": -0.02, "parting_C28–H30_Å": 2.31, "bonded": "Ni to 2 Ni and 3 Si; O to 1 Si (×2); H to 1 Si"}}, "at_the_top": {"bonds_to_the_slab_Å": {"Ni1–Si(s)": [2.18, 2.31, 2.32], "Ni1–Ni(s)": [2.64, 2.71], "O8–Si(s)": [1.71], "O27–Si(s)": [1.76], "H30–Si(s)": [1.61]}, "own_bonds_Å": {"C2–C6": 1.52, "C6–O8": 1.44, "C6–C9": 1.54, "Ni1–N12": 2.1, "C9–N12": 1.48, "N12–C13": 1.48, "N12–C17": 1.48, "C21–C25": 1.51, "Ni1–O27": 2.15, "C25–O27": 1.44, "C25–C28": 1.51, "C28–N31": 1.32, "N31–C32": 1.46, "N31–C36": 1.46}, "bader_charge_e": -1.38, "bader_charges_e": {"Ni1": -0.03, "C2": 0.03, "C6": 0.48, "O8": -1.3, "C9": 0.29, "N12": -0.94, "C13": 0.3, "C17": 0.29, "C21": 0.02, "C25": 0.5, "O27": -1.27, "C28": 0.54, "N31": -1.12, "C32": 0.33, "C36": 0.32}, "work_function_eV": {"the_layer_alone": 5.55, "with_it": 3.59}, "wavenumbers_cm-1": "236i 63 66 77 86 102 113 116 133 139 154 165 171 181 189 192 202 206 220 233 245 255 261 289 297 309 341 350 373 377 419 428 437 441 468 486 553 555 590 645 803 807 844 855 856 906 923 931 947 978 1002 1019 1028 1037 1064 1074 1079 1085 1110 1114 1121 1155 1157 1163 1200 1226 1262 1265 1299 1302 1319 1347 1351 1355 1362 1373 1377 1398 1400 1409 1416 1416 1425 1426 1428 1429 1435 1436 1444 1445 1451 1456 1465 1571 2894 2898 2899 2905 2907 2909 2941 2949 2951 2953 2976 2992 3009 3013 3020 3021 3025 3053 3059 3062 3063 3064 3089", "to_the_nearest_spectators_Å": ["H7–Cl(l) 2.47", "H23–Cl(l) 2.54", "H3–Cl(l) 2.56"], "structure_Å": "Ni1 0.00 0.00 1.01; C2 -3.35 -0.78 3.86; H3 -3.94 -1.69 3.70; H4 -4.01 -0.02 4.30; H5 -2.55 -1.01 4.58; C6 -2.80 -0.26 2.54; H7 -3.66 -0.09 1.87; O8 -1.95 -1.25 1.93; C9 -2.10 1.11 2.68; H10 -2.46 1.62 3.60; H11 -2.36 1.76 1.83; N12 -0.62 1.03 2.72; C13 -0.19 0.32 3.94; H14 0.88 0.51 4.10; H15 -0.74 0.71 4.82; H16 -0.38 -0.76 3.85; C17 -0.08 2.41 2.80; H18 -0.38 2.89 3.76; H19 -0.49 3.02 1.98; H20 1.01 2.39 2.72; C21 3.98 -1.24 2.86; H22 4.38 -1.61 1.91; H23 4.37 -0.23 3.05; H24 4.33 -1.92 3.65; C25 2.47 -1.20 2.79; H26 2.10 -0.78 3.74; O27 1.99 -0.31 1.76; C28 1.77 -2.53 2.65; H29 0.96 -2.56 1.90; H30 2.87 -3.08 1.24; N31 1.62 -3.39 3.64; C32 2.54 -3.47 4.77; H33 3.46 -4.00 4.47; H34 2.79 -2.47 5.15; H35 2.05 -4.04 5.57; C36 0.54 -4.37 3.61; H37 0.95 -5.39 3.64; H38 -0.05 -4.26 2.69; H39 -0.11 -4.21 4.48; Ni(s) 0.36 -0.13 -1.67; Si(s) -0.79 1.42 -0.45; Si(s) -1.62 -1.47 0.27; Ni(s) 0.52 -2.25 -0.29; Si(s) 2.04 -0.50 0.02; Si(s) 2.95 -2.82 -0.35; Cl(l) -5.95 -0.96 1.50; Cl(l) 4.14 2.04 1.94; Cl(l) -3.87 -3.68 2.07"}}, "notes": ["In RPBE the reactant lies above the free molecule at this structure, so barriers and rates from that state mean little there."], "notes_on_the_results": {"doubts": ["In rev-vdW-DF2 1 of 6 starts of Ni(dmap)2* on the clean face didn't stay as they were. The lowest of those became Ni(dmap)* + dmap*, 0.53 eV above the given state, which may be short-lived."]}, "run_times": ["a search for a fragment's layers with the learned potential PET-MAD (144 atoms): 4,273 s on 16 vCPUs (AMD EPYC).", "anneals by molecular dynamics, and relaxations with a learned potential, and not DFT (128 atoms): 38 s on one shared H100.", "relaxations with a learned potential, and not DFT (128 atoms): 1 s on one shared H100.", "rev-vdW-DF2 relaxation of a slab in our DFT code, 5 runs (128 atoms): 82 to 273 s each on 16 vCPUs (AMD EPYC, Intel Xeon).", "rev-vdW-DF2 single point on a slab in our DFT code, with a search for lower electronic states, 4 runs (128 to 167 atoms): 94 to 1,439 s each on 16 vCPUs (AMD EPYC, Intel Xeon).", "a search for a fragment's poses with the learned potential PET-MAD (159 atoms): 4,550 s on 16 vCPUs (Intel Xeon).", "a search for a step's saddles with the learned potential PET-MAD, 3 runs (159 to 167 atoms): 1,766 to 6,044 s each on 16 vCPUs (AMD EPYC, Intel Xeon).", "a search for a fragment's poses among spectators with the learned potential PET-MAD (167 atoms): 1,787 s on 16 vCPUs (AMD EPYC).", "rev-vdW-DF2 search for a saddle and its ends in our DFT code, with the learned potential PET-MAD choosing the steps (167 atoms): 1,639 s on 16 vCPUs (AMD EPYC).", "r²SCAN+rVV10 single point on a slab in our DFT code, with a search for lower electronic states, 2 runs (128 to 167 atoms): 222 to 355 s each on 16 vCPUs (AMD EPYC).", "optB88-vdW single point on a slab in our DFT code, with a search for lower electronic states, 2 runs (128 to 167 atoms): 84 to 98 s each on 16 vCPUs (AMD EPYC).", "RPBE single point on a slab in our DFT code, with a search for lower electronic states, 2 runs (128 to 167 atoms): 151 to 192 s each on 16 vCPUs (Intel Xeon).", "rev-vdW-DF2 force constants of an adsorbate by finite differences in our DFT code, 7 runs (167 atoms): 1,042 to 2,384 s each on 16 vCPUs (AMD EPYC, Intel Xeon)."]}